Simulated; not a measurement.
{"formula": "Cs2Sn2Sb2Te", "space_group": "C2/m", "property": "relaxed structure and formation energy", "method": {"name": "r²SCAN+rVV10", "program": "dft"}, "notes": ["The values with spin–orbit coupling rest on a further run, with no atom moved. All the others leave it out.", "The hull is built from a list of measured and predicted phases of these elements, in the same method. Most of those were relaxed by a learned potential and then loosely by DFT, which in a few left the potential's cell as it was.", "The states at the Fermi level are averaged over about 0.1 eV.", "Our list of phases has no other structure of this formula, so none was compared."], "structure": {"cell": {"a": 15.92, "b": 4.792, "c": 9.777, "beta": 124.87}, "sites": [["Cs", "4i", 0.4432, 0, 0.2297], ["Sn", "4i", 0.1986, 0, 0.326], ["Sb", "4i", 0.1753, 0, 0.6017], ["Te", "2a", 0, 0, 0]], "relaxed_in": "r²SCAN+rVV10", "before_relaxation": {"source": "a calculated one from the Alexandria database", "space_group": "C2/m", "cell": {"a": 15.94, "b": 5.063, "c": 9.762, "beta": 125.24}, "sites": [["Cs", "4i", 0.4428, 0, 0.2207], ["Sn", "4i", 0.2035, 0, 0.3326], ["Sb", "4i", 0.1792, 0, 0.6078], ["Te", "2a", 0, 0, 0]]}}, "values": {"formation_energy_eV_per_atom": -0.479, "energy_above_hull_meV_per_atom": 103, "cohesive_energy_eV_per_atom": 2.85, "band_gap_eV": 0.0, "states_at_fermi_level_per_eV_per_atom": 0.26, "unenhanced_sommerfeld_coefficient_mJ_per_K2_per_mol_of_atoms": 0.61, "density_g_per_cm3": 4.75, "volume_Å3_per_atom": 43.71, "magnetic_order": "none", "formation_energy_with_spin_orbit_eV_per_atom": -0.479, "band_gap_with_spin_orbit_eV": 0.0, "states_at_fermi_level_with_spin_orbit_per_eV_per_atom": 0.26, "dimensions_of_bonding": 3, "is_polar": false, "nearest_neighbours_Å": {"Sn–Sb": 2.92, "Sn–Te": 2.94, "Cs–Te": 3.73}, "neighbours": {"Cs": "2 Te at 3.73 Å, 4 Sb (2 at 3.95 and 2 at 4.15 Å) and 2 Sn at 4.33 Å [1 more Sn at 4.50 Å]", "Sn": "3 Sb (1 at 2.92 and 2 at 2.94 Å), 1 Te at 2.94 Å, 2 Sn at 3.69 Å and 2 Cs at 4.33 Å [1 more Cs at 4.50 Å]", "Sb": "3 Sn (1 at 2.92 and 2 at 2.94 Å) and 4 Cs (2 at 3.95 and 2 at 4.15 Å)", "Te": "2 Sn at 2.94 Å (180° apart) and 4 Cs at 3.73 Å [TeSn₂Cs₄ octahedron, angles 80 to 100°]"}, "lowest_mixture_of_other_formulas": [{"formula": "CsSn3Sb3", "space_group": "Pnma", "share_of_atoms": 0.588, "formation_energy_eV_per_atom": -0.252, "structure_is_by_analogy": true}, {"formula": "Cs3SnTe3", "space_group": "C2/c", "share_of_atoms": 0.235, "formation_energy_eV_per_atom": -1.072, "structure_is_from": "the Materials Project"}, {"formula": "Cs2Te", "space_group": "Pnma", "share_of_atoms": 0.126, "formation_energy_eV_per_atom": -1.257, "structure_is_from": "the Materials Project"}, {"formula": "CsSb2", "space_group": "C2/m", "share_of_atoms": 0.05, "formation_energy_eV_per_atom": -0.45, "structure_is_by_analogy": true}], "energy_above_that_mixture_meV_per_atom": 103}, "notes_on_the_results": {"notes": ["DFT reaches this structure both by itself and after a learned potential has taken the relaxation's first steps. No distortion of lower symmetry was looked for, except any that an order of spins or orbitals brings, so the crystal may be unstable against one.", "The formation energy is relative to bcc Cs, grey Sn, rhombohedral Sb and trigonal Te.", "No moments survive from a start with parallel spins.", "Its electrons could fill whole bands, but these overlap the next by at least 0.73 eV."], "on_the_method": {"known_error": "On compounds with a large volume per atom in our tests, it missed measured formation enthalpies by 0.06 eV per atom and volumes by 1.7% on average. Its competing phases and elements may have used any of our builds. Put on one zero, their energies agreed within 0.13 meV per atom in nine of ten, but about one magnetic run in fifty ended in another state."}}, "run_times": {"relaxation_and_ground_state": ["The learned potential PET-MAD, first guess at the structure, which DFT may not use (7 atoms): 13 s on 4 vCPUs (Intel Xeon).", "r²SCAN+rVV10 single point, 3 runs (7 atoms): from 16 s (120 k-points, light settings) to 21 s (36 k-points, spin-polarised) on 4 vCPUs (Intel Xeon), summing to 56 s.", "r²SCAN+rVV10 single point (7 atoms, 120 k-points, spin-polarised, light settings): 11 s on 16 vCPUs (Intel Xeon).", "r²SCAN+rVV10 relaxation, 6 runs (7 atoms): from 6 s (135 k-points, 2 steps) to 68 s (135 k-points, 10 steps) on 16 vCPUs (Intel Xeon), summing to 2.9 min.", "r²SCAN+rVV10 single point with band energies (7 atoms, 144 k-points, bands at 218 k-points): 17 s on 16 vCPUs (Intel Xeon).", "r²SCAN+rVV10 single point with density of states (7 atoms, 72 k-points, 576-point k-mesh for the density of states): 8 s on 16 vCPUs (AMD EPYC).", "r²SCAN+rVV10+SOC single point with density of states (7 atoms, 72 k-points, 576-point k-mesh for the density of states): 28 s on 16 vCPUs (Intel Xeon).", "Together these used 67 vCPU-minutes."]}}